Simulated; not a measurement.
{"formula": "TiCoSb", "space_group": "F-43m", "property": "the elastic constants, and the bulk, shear and Young's moduli, in HSE06+D3", "method": {"name": "small strains in HSE06, starting from the crystal as relaxed in HSE06+D3", "program": "dft", "run_in": "HSE06+D3", "as_run": ["The DFT code strained the relaxed crystal in HSE06+D3. Its stresses are corrected for a coarse k-mesh by runs of r²SCAN+rVV10."], "in_general": "The crystal is relaxed in HSE06, with D3 dispersion if its ground state is in HSE06+D3 or has layers, chains or molecules, and strained slightly along each independent direction, in its magnetic order. Each cell's atoms are relaxed on a coarse k-mesh, and r²SCAN's change of stress on a fine one corrects for that, except in magnetic, correlated or nearly gapless insulators. The moduli are Hill's means at 0 K. The DFT code relaxes the crystal and each strained cell's atoms, and gives the stresses. Our own scripts combine them and fit the constants."}, "notes": ["The DFT code strained the relaxed crystal in HSE06+D3. Its stresses are corrected for a coarse k-mesh by runs of r²SCAN+rVV10."], "values": {"bulk_modulus_in_HSE06+D3_in_GPa": 183, "shear_modulus_in_HSE06+D3_in_GPa": 98, "Young's_modulus_in_HSE06+D3_in_GPa": 250}, "structure": {"cell": {"a": 5.729}, "sites": [["Ti", "4a", 0, 0, 0], ["Co", "4c", 0.25, 0.25, 0.25], ["Sb", "4b", 0.5, 0.5, 0.5]], "relaxed_in": "HSE06+D3", "starting_structure": "a calculated one from the Materials Project"}, "notes_on_the_results": {"notes": ["Elastic constants in GPa (atoms relaxed under strains of about 1%): C₁₁ = 341, C₁₂ = 104, C₄₄ = 86.7.", "A polycrystal, by Hill's mean: bulk modulus 183 GPa, shear modulus 98.3 GPa, Young's modulus 250 GPa, Poisson's ratio 0.27.", "Held at the hybrid's lattice and not its own, and with its atoms relaxed, r²SCAN+rVV10 gives a bulk modulus of 201 GPa and a shear modulus of 99.1 GPa."]}, "run_times": {"this_calculation": ["r²SCAN+rVV10 relaxation in a fixed cell for the elastic constants, 3 runs (3 atoms, 7×7×7 k-mesh): from 4 s (1 step) to 11 s (3 steps) on 4 vCPUs, summing to 22 s.", "HSE06+D3 relaxation in a fixed cell for the elastic constants, 2 runs (3 atoms, 5×5×5 k-mesh): 11 s (3 steps) and 14 s (2 steps) on 16 vCPUs.", "r²SCAN+rVV10 single point for the elastic constants, 4 runs (3 atoms): from 4 s (5×5×5 k-mesh) to 5 s (7×7×7 k-mesh) on 4 vCPUs, summing to 19 s.", "Together these used 9.4 vCPU-minutes."]}}